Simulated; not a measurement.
{"formula": "Zr3Pd2Ga4", "space_group": "C2/m", "property": "relaxed structure and formation energy", "method": {"name": "r²SCAN", "program": "dft", "known_error": "On alloys and other crystals with few anions or none in our tests, it missed measured formation enthalpies by 0.05 eV per atom and volumes by 1.5% on average. Its competing phases and elements may have used any of our builds. Put on one zero, their energies agreed within 0.13 meV per atom in nine of ten, but about one magnetic run in fifty ended in another state."}, "notes": ["A learned potential took the relaxation's first steps, and DFT finished it. No distortion of lower symmetry was looked for, except any that an order of spins or orbitals brings, so the crystal may be unstable against one.", "The hull is built from a list of measured and predicted phases of these elements, in the same method. Most of those were relaxed by a learned potential and then loosely by DFT, which in a few left the potential's cell as it was.", "In our tests the cohesive energies of 22 transition metals missed by 0.4 eV per atom on average, and a compound carries its elements' errors in proportion.", "The states at the Fermi level are averaged over about 0.1 eV.", "A label such as Zr1 counts that element's sites, in the structure's order.", "The formation energy is relative to ω-Zr (lower in r²SCAN than its usual form), fcc Pd (ferromagnetic in r²SCAN, unlike the real metal; the moments lower that metal by about 10 meV per Pd atom) and α-Ga.", "Our list of phases has no other structure of this formula, so none was compared."], "values": {"formation_energy_eV_per_atom": -0.708, "energy_above_hull_meV_per_atom": 50, "cohesive_energy_eV_per_atom": 4.78, "band_gap_eV": 0.0, "states_at_fermi_level_per_eV_per_atom": 0.6, "unenhanced_sommerfeld_coefficient_mJ_per_K2_per_mol_of_atoms": 1.41, "density_g_per_cm3": 8.13, "volume_Å3_per_atom": 17.37, "magnetic_order": "none", "dimensions_of_bonding": 3, "is_polar": false, "nearest_neighbours_Å": {"Pd–Ga": 2.54, "Zr–Ga": 2.85}, "neighbours": {"Zr1": "8 Ga (4 at 2.87, 2 at 3.08 and 2 at 3.12 Å), 4 Pd at 2.99 Å and 2 Zr at 3.10 Å", "Zr2": "8 Ga at 2.85 to 3.06 Å, 4 Pd (1 at 2.89, 2 at 3.01 and 1 at 3.09 Å) and 2 Zr at 3.07 and 3.10 Å", "Pd": "5 Ga at 2.54 to 2.90 Å and 6 Zr at 2.89 to 3.09 Å", "Ga1": "3 Pd (2 at 2.56 and 1 at 2.84 Å), 1 Ga at 2.63 Å and 6 Zr at 2.92 to 3.12 Å", "Ga2": "2 Pd at 2.54 and 2.90 Å, 2 Ga at 2.59 Å and 6 Zr at 2.85 to 3.08 Å"}, "lowest_mixture_of_other_formulas": [{"formula": "ZrPdGa", "space_group": "P2_1/m", "share_of_atoms": 0.556, "formation_energy_eV_per_atom": -0.814, "structure_is_by_analogy": true}, {"formula": "Zr3Ga5", "space_group": "Cmcm", "share_of_atoms": 0.296, "formation_energy_eV_per_atom": -0.673, "structure_is_from": "the Materials Project"}, {"formula": "ZrPdGa2", "space_group": "Cmcm", "share_of_atoms": 0.148, "formation_energy_eV_per_atom": -0.718, "structure_is_from": "OQMD"}], "energy_above_that_mixture_meV_per_atom": 50}, "structure": {"cell": {"a": 9.766, "b": 4.409, "c": 8.31, "beta": 119.09}, "sites": [["Zr", "2a", 0, 0, 0], ["Zr", "4i", 0.339, 0, 0.3262], ["Pd", "4i", 0.3877, 0, 0.7227], ["Ga", "4i", 0.0823, 0, 0.4131], ["Ga", "4i", 0.2987, 0, 0.9631]], "relaxed_in": "r²SCAN", "before_relaxation": {"source": "a calculated one from the Alexandria database", "space_group": "C2/m", "cell": {"a": 9.836, "b": 4.454, "c": 8.351, "beta": 119.38}, "sites": [["Zr", "2a", 0, 0, 0], ["Zr", "4i", 0.3385, 0, 0.3267], ["Pd", "4i", 0.3873, 0, 0.7215], ["Ga", "4i", 0.0798, 0, 0.4105], ["Ga", "4i", 0.2979, 0, 0.9615]]}}, "notes_on_the_results": {"notes": ["No lower state came from starting with parallel or opposed spins. The first, coarse run had moments, which died in the relaxation."]}, "run_times": {"relaxation_and_ground_state": ["The learned potential PET-MAD, first guess at the structure, which DFT may not use (9 atoms): 11 s on 4 vCPUs (AMD EPYC).", "r²SCAN single point, 4 runs (9 atoms): from 13 s to 16 s (both of those: 240 k-points, light settings) on 4 vCPUs (AMD EPYC), summing to 60 s.", "r²SCAN single point, 9 runs: from 10 s (9 atoms, 240 k-points, spin-polarised, light settings) to 30 s (18 atoms, 120 k-points, spin-polarised, light settings) on 16 vCPUs (AMD EPYC), summing to 2.4 min.", "r²SCAN relaxation, 2 runs (9 atoms, 240 k-points, spin-polarised, 7 steps): 31 to 33 s each on 16 vCPUs (AMD EPYC).", "r²SCAN single point with band energies (9 atoms, 288 k-points, bands at 414 k-points): 14 s on 16 vCPUs (AMD EPYC).", "Together these used 64 vCPU-minutes."]}}